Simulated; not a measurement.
{"formula": "C10H8I2N2O2Pb", "space_group": "C2/c", "property": "relaxed structure and formation energy", "method": {"name": "r²SCAN+rVV10", "program": "our DFT code", "known_error": "On molecular and organic crystals with hydrogen in our tests, none with a Hubbard U, it put 14 formation energies 0.1 eV per atom below their measured enthalpies, and made volumes 5% too small, on average. Its competing phases and elements may have used any of our builds. Put on one zero, their energies agreed within 0.13 meV per atom in nine of ten, but about one magnetic run in fifty ended in another state."}, "notes": ["The values with spin–orbit coupling rest on a further run, with no atom moved. All the others leave it out. In our tests on six compounds, our DFT code and VASP differed by 0.01 eV per atom on average in the coupling's effect on the formation energy.", "The hull is built from a list of measured and predicted phases of these elements, in the same method. Most of those were relaxed by a learned potential and then loosely by DFT, which in a few left the potential's cell as it was.", "Without spin–orbit coupling, which lowers free atoms of Tl, Pb, Bi and Po, the cohesive energy is too high.", "The formation energy leaves out zero-point energy, which matters with so much hydrogen.", "An organic compound can lie far above the hull and still keep, since its bonds change only over high barriers.", "The groups are judged by their atoms' distances, and leave out bonds to metals.", "A label such as H1 counts that element's sites, in the structure's order.", "The formation energy is relative to N₂ molecules, H₂ molecules, fcc Pb, graphite, O₂ molecules and solid I₂.", "Our list of phases has no other structure of this formula, so none was compared.", "The gap in r²SCAN+rVV10 is typically 20 to 30% too narrow, by our tests.", "With spin–orbit coupling a gap in r²SCAN+rVV10 is usually too narrow, so it needn't be nearer the real one than the gap without."], "values": {"formation_energy_eV_per_atom": -0.106, "energy_above_hull_meV_per_atom": 346, "cohesive_energy_eV_per_atom": 4.79, "band_gap_eV": 2.51, "gap_is_direct": true, "least_direct_gap_eV": 2.51, "density_g_per_cm3": 3.17, "volume_Å3_per_atom": 13.62, "magnetic_order": "none", "formation_energy_with_spin_orbit_eV_per_atom": -0.094, "band_gap_with_spin_orbit_eV": 2.33, "least_direct_gap_with_spin_orbit_eV": 2.33, "covalent_groups_of_non_metals_per_formula_unit": {"C10H8N2O2": 1}, "dimensions_of_bonding": 1, "is_polar": false, "nearest_neighbours_Å": {"H–C": 1.08, "N–O": 1.31, "N–C": 1.35, "Pb–O": 2.38, "H–I": 3.1}, "neighbours": {"N": "1 O at 1.31 Å and 2 C at 1.35 and 1.36 Å", "H1, H2, H3 and H4": "1 C at 1.08 Å", "Pb": "2 O at 2.38 Å (73° apart) and 4 I (2 at 3.21 and 2 at 3.45 Å)", "C1": "1 N at 1.36 Å and 2 C at 1.38 and 1.47 Å", "C2, C3 and C5": "1 H at 1.08 Å and 2 C at 1.38 to 1.39 Å (C–C–C 119 to 121°)", "C4": "1 H at 1.08 Å, 1 N at 1.35 Å and 1 C at 1.38 Å (N–C–C 121°)", "O": "1 N at 1.31 Å and 1 Pb at 2.38 Å (N–O–Pb 122°)", "I": "2 H at 3.10 and 3.17 Å (bonded to other atoms) and 2 Pb at 3.21 and 3.45 Å (Pb–I–Pb 94°)"}, "shortest_distances_of_other_pairs_Å": {"N–Pb": 3.27}, "lowest_mixture_of_other_formulas": [{"formula": "C", "share_of_atoms": 0.38}, {"formula": "NH4I", "space_group": "P4/nmm", "share_of_atoms": 0.24, "formation_energy_eV_per_atom": -0.499, "structure_is_from": "the Materials Project"}, {"formula": "NH4CH2O2N", "space_group": "Ibam", "share_of_atoms": 0.22, "formation_energy_eV_per_atom": -0.731, "structure_is_from": "the Materials Project"}, {"formula": "Pb(OH)I", "space_group": "Pnma", "share_of_atoms": 0.16, "formation_energy_eV_per_atom": -1.067, "structure_is_from": "the Materials Project"}], "energy_above_that_mixture_meV_per_atom": 346}, "structure": {"cell": {"a": 18.708, "b": 8.456, "c": 9.513, "beta": 115.13}, "sites": [["N", "8f", 0.089, 0.0938, 0.2923], ["H", "8f", 0.0374, 0.2371, 0.9173], ["H", "8f", 0.1823, 0.2452, 0.0814], ["H", "8f", 0.1992, 0.1904, 0.3599], ["H", "8f", 0.2339, 0.4745, 0.9476], ["Pb", "4e", 0, 0.4345, 0.25], ["C", "8f", 0.0422, 0.0246, 0.8032], ["C", "8f", 0.0759, 0.1468, 0.9071], ["C", "8f", 0.1566, 0.1494, 0.9997], ["C", "8f", 0.1678, 0.0923, 0.3801], ["C", "8f", 0.2028, 0.0285, 0.9841], ["O", "8f", 0.058, 0.208, 0.1914], ["I", "8f", 0.1221, 0.3907, 0.6075]], "relaxed_in": "r²SCAN+rVV10", "before_relaxation": {"source": "a measured one from the Crystallography Open Database", "space_group": "C2/c", "cell": {"a": 18.866, "b": 8.603, "c": 9.61, "beta": 115.43}, "sites": [["N", "8f", 0.0892, 0.0966, 0.2943], ["H", "8f", 0.0438, 0.2186, 0.9156], ["H", "8f", 0.1773, 0.222, 0.0669], ["H", "8f", 0.1976, 0.173, 0.3699], ["H", "8f", 0.245, 0.4728, 0.9559], ["Pb", "4e", 0, 0.4277, 0.25], ["C", "8f", 0.0414, 0.021, 0.8021], ["C", "8f", 0.0751, 0.1395, 0.9063], ["C", "8f", 0.1549, 0.1416, 0.9969], ["C", "8f", 0.1665, 0.0939, 0.3799], ["C", "8f", 0.2011, 0.0259, 0.984], ["O", "8f", 0.0583, 0.2083, 0.1924], ["I", "8f", 0.1204, 0.3937, 0.6061]]}}, "measured": ["Measured at an unlisted temperature: a = 18.866 Å, b = 8.603 Å, c = 9.610 Å and β = 115.43° (Wang et al., CrystEngComm, 2008; COD 7201907). The relaxed volume is 3.3% smaller. In the measured cell, the relaxed fractional coordinates put every atom but H within 0.08 Å of its measured place, and every H within 0.24 Å. A measured place of H is often rough, above all where it was found with X-rays, which hardly see H and put it too near the atom that it is bonded to."], "notes_on_the_results": {"notes": ["DFT reaches this structure both by itself and after a learned potential has taken the relaxation's first steps. No distortion of lower symmetry was looked for, except any that an order of spins or orbitals brings, so the crystal may be unstable against one.", "Through its 2 O and 4 I, Pb shares edges with 2 Pb. That count leaves out N and C.", "The strongest bonds, judged by their lengths, form chains, and the shortest contact between those is H–O at 2.48 Å. Between atoms other than H it is C–O at 2.91 Å.", "No moments survive from a start with parallel spins.", "The band gap is direct, at Γ. The valence bands are as high at a point near k = (0.5, 0, −0.25), to within 0.01 eV. Here k is in the reciprocal axes of the conventional cell."]}, "run_times": {"relaxation_and_ground_state": ["The learned potential PET-MAD, first guess at the structure, which DFT may not use (50 atoms): 30 s on 4 vCPUs (AMD EPYC).", "Our DFT code, r²SCAN+rVV10 single point, 3 runs (50 atoms): from 8 s (12 k-points) to 23 s (16 k-points, spin-polarised) on 16 vCPUs (AMD EPYC), summing to 46 s.", "Our DFT code, r²SCAN+rVV10 relaxation, 4 runs (50 atoms): from 12 s (12 k-points, 4 steps) to 82 s (16 k-points, 11 steps) on 16 vCPUs (AMD EPYC), summing to 2.4 min.", "Our DFT code, r²SCAN+rVV10 single point with band energies, 2 runs (50 atoms, 16 k-points): 23 s (bands at 41 k-points) and 34 s (bands at 52 k-points) on 16 vCPUs (AMD EPYC).", "Our DFT code, r²SCAN+rVV10+SOC single point with band energies, 2 runs (50 atoms, 12 k-points): 47 s (with a search for the band edges over many further k-points) and 58 s (bands at 12 k-points) on 16 vCPUs (AMD EPYC).", "Together these used 95 vCPU-minutes."]}}